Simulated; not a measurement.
{"formula": "Rb2Pt(H2O2)(CN)4", "space_group": "C2/c", "property": "orbital make-up of the electronic states", "method": {"name": "r²SCAN, with Löwdin's projections of the states", "program": "our DFT code", "known_error": "In our tests on 61 crystals, our DFT code and VASP agreed within 0.05 eV on a centre and 1 point on a share nine times in ten, but another choice of orbitals often changes a share by 10 to 60% of itself, and typically moves a centre by 0.1 eV, or by 0.3 for an early metal's d and 0.7 for a metal's p."}, "notes": ["Our DFT code projects the states on free atoms' orbitals, made orthogonal by Löwdin's method, and our own script averages over energy, so counts and shares are approximate.", "A shell's centre is the mean energy of the middle 80% of its filled states, over all its element's atoms, and its marks are the means around their 10% and 90% points. Its count includes its share of the bonds, so a formally empty shell has one too.", "What a shell has below the lowest energy that is counted, as in the 2s bands of N, O and F, is left out, so its count can be short.", "Energies are from the valence-band top, and states are counted down to −12 eV, or −17 for Rb 4p. A shell may have gaps between its marks, so its centre is a mean and needn't be a level. Weight in a distant band can pull a mark far out, and the centre too.", "The shares of the highest filled and the lowest empty state are means over any states that are degenerate with them. Those within 0.3 eV can differ, since a flatter band nearby can outweigh that state.", "The rest of the states lies in shells that aren't named, such as most elements' outer s, or in no orbital, as between the atoms. Most metals' empty p shells aren't projected on, so their neighbours' counts and shares take in part of that weight.", "These states are calculated without spin–orbit coupling, which would split Pt 5d and Rb 4p.", "The remaining notes are on the crystal's structure and ground state.", "In our tests on compounds of Rh, Ir, Pd, Pt or Au with oxygen or a halogen, the gap in r²SCAN was typically 30 to 50% narrower than HSE06's, which may itself be too wide.", "With spin–orbit coupling a gap in r²SCAN is usually too narrow, so it needn't be nearer the real one than the gap without."], "structure": {"cell": {"a": 13.629, "b": 11.602, "c": 6.606, "beta": 106.33}, "sites": [["Rb", "8f", 0.1714, 0.3552, 0.2102], ["Pt", "4a", 0, 0, 0], ["C", "8f", 0.0508, 0.1605, 0.5252], ["C", "8f", 0.1415, 0.0605, 0.0835], ["O", "8f", 0.0553, 0.4403, 0.7865], ["N", "8f", 0.0785, 0.2558, 0.5372], ["N", "8f", 0.2243, 0.0975, 0.1326], ["H", "8f", 0.0725, 0.38, 0.6963]], "relaxed_in": "r²SCAN", "starting_structure": "a calculated one from the Open Quantum Materials Database"}, "values": {"filled_shells": {"Rb 4p": {"electrons_per_atom": 6.0, "centre_eV": -10.06, "lower_mark_eV": -10.1, "upper_mark_eV": -9.9}, "Pt 5d": {"electrons_per_atom": 8.5, "centre_eV": -3.53, "lower_mark_eV": -8.1, "upper_mark_eV": -1.5}, "C 2p": {"electrons_per_atom": 2.5, "centre_eV": -4.5, "lower_mark_eV": -8.2, "upper_mark_eV": -3.0}, "O 2p": {"electrons_per_atom": 4.5, "centre_eV": -4.83, "lower_mark_eV": -8.8, "upper_mark_eV": -2.0}, "N 2p": {"electrons_per_atom": 3.7, "centre_eV": -3.72, "lower_mark_eV": -5.6, "upper_mark_eV": -2.2}, "H 1s": {"electrons_per_atom": 0.3, "centre_eV": -7.76, "lower_mark_eV": -9.0, "upper_mark_eV": -3.3}}, "shares_within_0.3_eV_of_the_valence_band_top_percent": {"Pt 5d": 75, "C 2p": 5, "N 2p": 2, "the rest": 18}, "shares_within_0.3_eV_of_the_conduction_band_bottom_percent": {"N 2p": 39, "C 2p": 33, "Pt 5d": 2, "the rest": 25}, "shares_of_the_highest_filled_state_percent": {"Pt 5d": 77, "C 2p": 5, "N 2p": 1, "the rest": 17}, "shares_of_the_lowest_empty_state_percent": {"N 2p": 40, "C 2p": 33, "O 2p": 1, "the rest": 26}}, "ground_state": {"method": "r²SCAN", "program": "our DFT code", "energy_above_hull_meV_per_atom": 309, "magnetic_order": "none"}, "notes_on_the_results": {"notes": ["The highest energy at which Rb 4p holds most of the states is −9.94 eV, and the next band begins 0.20 eV above that."]}, "run_times": {"this_property": ["Our DFT code, r²SCAN single point with density of states (30 atoms, 36 k-points, 441-point k-mesh for the density of states): 63 s on 16 vCPUs (AMD EPYC)."]}}